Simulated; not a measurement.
{"molecule": "W(CO)4(PMe3)", "what": "The cross section and rate for the ionisation of tetracarbonyl(trimethylphosphine)tungsten by electrons, with its polarisability, in the gas", "formula": "C7H9O4PW", "ligands": {"CO": "carbonyl", "PMe3": "trimethylphosphine"}, "about": "Each species is calculated as one molecule in vacuum, in its lowest form found. Molecules are chosen to fill series, and some have never been made.", "series": ["The ions of M(CO)4(PMe3), in the gas", "The ions of W(CO)4L (L neutral), in the gas"], "method": {"structure": "The lowest form found of the neutral, a singlet, from starts that the learned potential OrbMol-v2 proposed. It was relaxed in ωB97X-D3(BJ), in PySCF.", "cross_section": "The binary-encounter-Bethe (BEB) model of Kim and Rudd (Phys. Rev. A 50, 3954), a formula with no fitted constant, on the binding and kinetic energies of Hartree–Fock orbitals from PySCF 2.15.1. Those are in def2-TZVP. The level with the largest share (100%) of the orbital that ωB97X-D3(BJ)'s ion lacks is moved to ωB97M-V's vertical ionisation energy, as is any that lies above that, and the others keep Hartree–Fock's energies, which are often too deep. The rates depend strongly on those levels, so they're rougher than the peak. It's the total over all the ions that a collision gives, but leaves out excitation followed by autoionisation. Orbitals of like energies are listed together. Atoms beyond Ne have that basis uncontracted, and SBKJC core potentials, after Huo and Kim (Chem. Phys. Lett. 319, 576). Ionisation from those cores is left out.", "on_G₀W₀'s_levels": "The same sum, on ωB97X-D3(BJ)'s orbitals in that basis, with their binding energies from PySCF's G₀W₀ (density-fitted, by analytic continuation), and with no level moved. Each estimates a band of the photoelectron spectrum, without spin–orbit coupling, though beyond about 20 eV a real band often breaks up into satellites. Levels that DFT puts deeper than 40 eV only keep DFT's energies, and are marked so. A level's make-up is Löwdin's, in the free atoms' orbitals.", "dipole_and_polarisability": "ωB97M-V without its VV10 term, in PySCF, with all electrons in x2c-TZVPPall and diffuse functions. The polarisability is the electronic part alone, from the dipole in small static fields."}, "checks_against_measurements": ["On 1 measured peak cross section of a transition metal's compound, BEB on Hartree–Fock's levels is off by 0.30 Å² (2.0%), but that is too few to judge. BEB on G₀W₀'s levels is off by 9.7%.", "The rates, and the cross sections away from the peak, aren't checked.", "On 23 measured first photoelectron bands of transition metals' compounds (mostly closed shells), G₀W₀ is off by a mean of 0.25 eV (2.6%) and at most 0.7 eV, which passes the limit of 5% that was set beforehand. Their deeper levels aren't checked.", "On 16 measured polarisabilities (of hydrides, halides, three metallocenes and OsO4), ωB97M-V is off by a mean of 0.31 Å³ (3.6%), which passes the limit of 6% that was set beforehand, as do its trends. It had no case like this one, so this counts as unchecked."], "vertical_ionisation_energy_eV": {"ωB97M-V": 7.2, "PBE0-D3(BJ)": 7.45, "r²SCAN-D4": 7.54, "B2GP-PLYP-D3(BJ)": 7.57}, "Hartree–Fock_orbitals_[binding_eV,kinetic_eV,electrons]": [[7.8, 39.3, 4, "moved to the ionisation energy"], [8.0, 40.2, 2], [11.3, 26.6, 2], [13.5, 29.0, 4], [15.3, 32.4, 2], [15.5, 42.5, 2], [15.8, 37.9, 4], [15.8, 42.0, 2], [16.2, 47.8, 4], [16.6, 42.6, 2], [16.6, 47.3, 4], [16.8, 34.9, 4], [17.1, 45.8, 6], [17.2, 49.6, 2], [17.3, 36.4, 2], [18.5, 48.3, 2], [20.5, 34.4, 2], [20.7, 60.6, 2], [21.3, 67.5, 4], [22.1, 56.9, 2], [26.3, 33.5, 4], [28.9, 24.6, 2], [39.6, 76.7, 4], [40.5, 77.2, 4], [52.1, 48.7, 6], [92.0, 36.3, 2], [307.8, 436.1, 14], [561.1, 794.4, 8]], "BEB_cross_section_Å²": {"8 eV": 0.402, "10 eV": 1.82, "12 eV": 3.15, "15 eV": 5.15, "20 eV": 10.0, "30 eV": 18.6, "50 eV": 26.1, "70 eV": 28.0, "100 eV": 27.7, "200 eV": 22.5, "500 eV": 13.5, "1000 eV": 8.26}, "its_peak": {"eV": 79, "Å²": 28.2}, "BEB_rate_coefficient_for_Maxwellian_electrons_m³_per_s": {"kT = 2 eV": {"value": 1.9e-15, "with_the_methods'_highest_and_lowest_ionisation_energies": [1.6e-15, 1.9e-15]}, "kT = 3 eV": {"value": 9.4e-15, "with_the_methods'_highest_and_lowest_ionisation_energies": [8.3e-15, 9.4e-15]}, "kT = 5 eV": {"value": 4.4e-14, "with_the_methods'_highest_and_lowest_ionisation_energies": [4.1e-14, 4.4e-14]}, "kT = 10 eV": {"value": 2e-13, "with_the_methods'_highest_and_lowest_ionisation_energies": [1.9e-13, 2e-13]}}, "on_G₀W₀'s_levels": {"G₀W₀_levels_[binding_eV,kinetic_eV,electrons,make-up]": [[7.2, 42.7, 2, "64% W 5d, 21% O 2p"], [7.4, 42.9, 4, "61% W 5d, 23% O 2p"], [10.3, 28.2, 2, "48% P 3p"], [12.5, 29.8, 4, "60% C 2p"], [13.3, 51.3, 2, "33% C 2s, 29% C 2p"], [13.8, 53.6, 2, "46% O 2p, 23% C 2p"], [14.2, 44.1, 4, "39% C 2p, 35% O 2p"], [14.3, 29.4, 2, "57% C 2p, 37% H 1s"], [14.4, 46.8, 4, "36% O 2p, 33% C 2p"], [14.7, 34.2, 2, "52% C 2p, 26% H 1s"], [14.7, 49.8, 4, "56% O 2p, 34% C 2p"], [15.1, 42.8, 2, "39% C 2p, 38% O 2p"], [15.2, 48.3, 4, "55% O 2p, 34% C 2p"], [15.4, 36.1, 6, "45% C 2p, 24% O 2p"], [15.4, 41.9, 2, "43% O 2p, 39% C 2p"], [16.0, 43.6, 2, "31% C 2p, 31% O 2p"], [17.5, 66.2, 2, "45% O 2p, 23% C 2s"], [18.0, 67.7, 4, "51% O 2p, 20% C 2s"], [18.3, 36.5, 2, "28% C 2p"], [18.7, 45.9, 2, "25% C 2s"], [23.1, 34.4, 4, "52% C 2s, 36% H 1s"], [24.9, 24.2, 2, "41% C 2s, 24% P 3s"], [32.8, 77.4, 2, "58% O 2s"], [33.8, 78.3, 6, "58% O 2s"], [47.1, 49.1, 6, "97% W 5p", "DFT's"], [82.6, 37.0, 2, "94% W 5s", "DFT's"], [281.4, 435.4, 14, "99% C 1s", "DFT's"], [524.5, 793.7, 8, "100% O 1s", "DFT's"]], "BEB_cross_section_Å²": {"8 eV": 0.421, "10 eV": 1.8, "12 eV": 3.25, "15 eV": 5.8, "20 eV": 12.6, "30 eV": 22.5, "50 eV": 30.6, "70 eV": 32.5, "100 eV": 31.9, "200 eV": 25.6, "500 eV": 15.2, "1000 eV": 9.29}, "its_peak": {"eV": 76, "Å²": 32.6}, "BEB_rate_coefficient_for_Maxwellian_electrons_m³_per_s": {"kT = 2 eV": 2e-15, "kT = 3 eV": 1.1e-14, "kT = 5 eV": 5.2e-14, "kT = 10 eV": 2.4e-13}, "agreement": "Its first level, at 7.22 eV, is within 1% of ωB97M-V's vertical ionisation energy without its spin–orbit shift. Its peak is 16% above that on Hartree–Fock's levels, and its rate at kT = 3 eV is 11% above theirs."}, "in_ωB97M-V": {"dipole_moment_D": 6.61, "mean_polarisability_Å³": 26.6}, "atoms_in_ωB97X-D3(BJ)_Å": "W 0.000 0.000 0.000; C 1.042 -1.215 1.275; O 1.569 -1.909 2.023; C -1.639 -0.693 0.743; O -2.627 -1.075 1.222; C -0.014 -1.454 -1.404; O -0.064 -2.296 -2.185; C -1.113 1.209 -1.218; O -1.790 1.874 -1.864; C 0.110 1.183 3.430; P 0.000 1.779 1.714; C 1.307 3.052 1.648; C -1.524 2.774 1.746; H 0.031 2.011 4.151; H 1.067 0.661 3.577; H -0.702 0.464 3.607; H 2.293 2.573 1.737; H 1.261 3.575 0.681; H 1.192 3.788 2.459; H -1.508 3.510 2.565; H -1.641 3.298 0.787; H -2.383 2.101 1.875", "run_times": ["ωB97X-D3(BJ) relaxations of a neutral species, with its vibrations, and its single points in four functionals and with spin–orbit coupling, and its ions at that structure, its Hartree–Fock orbitals and its dipole in small fields, in PySCF (22 atoms): 2,307 s on 16 vCPUs (AMD EPYC).", "ωB97X-D3(BJ) single points of a neutral and its cation, with the neutral's Hartree–Fock orbitals and G0W0 levels, in PySCF (22 atoms): 711 s on 16 vCPUs (AMD EPYC)."]}